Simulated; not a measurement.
{"formula": "Au3P11", "space_group": "Cm", "property": "infrared spectrum", "method": {"name": "r²SCAN, from the harmonic vibrations at Γ and the Born charges", "program": "dft", "known_error": "In our tests of r²SCAN on 200 measured infrared and Raman lines of 41 crystals, half of the frequencies were within 1.6% and nine in ten within 7%, soft ones worst, but no intensity was compared with a measurement."}, "notes": ["By symmetry, the optical modes are 22A′ + 17A″, seen in both Raman and infrared spectra.", "Only a few kinds of bond are examined in naming a mode's motion, so it may also stretch others.", "The lines are at their harmonic, transverse frequencies. Stability away from Γ wasn't calculated. Intensities are areas, averaged over directions and for a mole of the formula as it's written. A relative one has the largest as 100. Brackets give the direction of the field that is absorbed. Only the main shares of the kinetic energy are given.", "The values leave out spin–orbit coupling."], "caution": "The crystal's structure or ground state is in some doubt; see the notes after the results.", "structure": {"cell": {"a": 12.907, "b": 7.536, "c": 6.506, "beta": 118.89}, "sites": [["Au", "2a", 0, 0, 0], ["Au", "2a", 0.3034, 0, 0.8752], ["Au", "2a", 0.6005, 0, 0.7998], ["P", "2a", 0.0996, 0, 0.7559], ["P", "2a", 0.5121, 0, 0.0583], ["P", "2a", 0.7823, 0, 0.7498], ["P", "4b", 0.0161, 0.2347, 0.5353], ["P", "4b", 0.0747, 0.2513, 0.2644], ["P", "4b", 0.2642, 0.2688, 0.5254], ["P", "4b", 0.3336, 0.3492, 0.292]], "relaxed_in": "r²SCAN", "starting_structure": "a calculated one from the Open Quantum Materials Database"}, "values": {"infrared_active_lines": 39, "strongest_line_cm-1": 438, "its_intensity_km_per_mol": 72.8, "total_intensity_km_per_mol": 359, "highest_polar_longitudinal_frequency_cm-1": 478, "lines": [{"frequency_cm-1": 26, "symmetry": "A′ (⊥ b)", "relative_intensity": 2, "raman_active": true, "kinetic_energy": "Au 92%"}, {"frequency_cm-1": 41, "symmetry": "A′ (⊥ b)", "relative_intensity": 1, "raman_active": true, "kinetic_energy": "Au 85%"}, {"frequency_cm-1": 53, "symmetry": "A″ (∥ b)", "relative_intensity": 0, "raman_active": true, "kinetic_energy": "Au 96%"}, {"frequency_cm-1": 65, "symmetry": "A′ (⊥ b)", "relative_intensity": 2, "raman_active": true, "kinetic_energy": "Au 92%"}, {"frequency_cm-1": 66, "symmetry": "A″ (∥ b)", "relative_intensity": 2, "raman_active": true, "kinetic_energy": "Au 95%"}, {"frequency_cm-1": 73, "symmetry": "A′ (⊥ b)", "relative_intensity": 2, "raman_active": true, "kinetic_energy": "Au 90%"}, {"frequency_cm-1": 88, "symmetry": "A″ (∥ b)", "relative_intensity": 13, "raman_active": true, "kinetic_energy": "P 67%, Au 33%"}, {"frequency_cm-1": 98, "symmetry": "A′ (⊥ b)", "relative_intensity": 0, "raman_active": true, "kinetic_energy": "P 55%, Au 45%"}, {"frequency_cm-1": 107, "symmetry": "A″ (∥ b)", "relative_intensity": 0, "raman_active": true, "kinetic_energy": "P 99%"}, {"frequency_cm-1": 127, "symmetry": "A′ (⊥ b)", "relative_intensity": 3, "raman_active": true, "kinetic_energy": "P 51%, Au 49%"}, {"frequency_cm-1": 137, "symmetry": "A″ (∥ b)", "relative_intensity": 3, "raman_active": true, "kinetic_energy": "P 96%"}, {"frequency_cm-1": 158, "symmetry": "A″ (∥ b)", "relative_intensity": 0, "raman_active": true, "kinetic_energy": "P 99%"}, {"frequency_cm-1": 177, "symmetry": "A′ (⊥ b)", "relative_intensity": 2, "raman_active": true, "kinetic_energy": "P 97%"}, {"frequency_cm-1": 202, "symmetry": "A′ (⊥ b)", "relative_intensity": 0, "raman_active": true, "kinetic_energy": "P 99%"}, {"frequency_cm-1": 209, "symmetry": "A″ (∥ b)", "relative_intensity": 0, "raman_active": true, "kinetic_energy": "P 97%"}, {"frequency_cm-1": 226, "symmetry": "A″ (∥ b)", "relative_intensity": 0, "raman_active": true, "kinetic_energy": "P 99%"}, {"frequency_cm-1": 248, "symmetry": "A″ (∥ b)", "relative_intensity": 39, "raman_active": true, "kinetic_energy": "P 99%"}, {"frequency_cm-1": 251, "symmetry": "A″ (∥ b)", "relative_intensity": 41, "raman_active": true, "kinetic_energy": "P 99%"}, {"frequency_cm-1": 254, "symmetry": "A′ (⊥ b)", "relative_intensity": 9, "raman_active": true, "kinetic_energy": "P 97%"}, {"frequency_cm-1": 278, "symmetry": "A′ (⊥ b)", "relative_intensity": 3, "raman_active": true, "kinetic_energy": "P 99%"}, {"frequency_cm-1": 292, "symmetry": "A′ (⊥ b)", "relative_intensity": 21, "raman_active": true, "kinetic_energy": "P 98%"}, {"frequency_cm-1": 318, "symmetry": "A′ (⊥ b)", "relative_intensity": 37, "raman_active": true, "kinetic_energy": "P 99%"}, {"frequency_cm-1": 337, "symmetry": "A′ (⊥ b)", "relative_intensity": 5, "raman_active": true, "kinetic_energy": "P 96%"}, {"frequency_cm-1": 345, "symmetry": "A′ (⊥ b)", "relative_intensity": 11, "raman_active": true, "kinetic_energy": "P 99%", "motion": "stretches P–P"}, {"frequency_cm-1": 375, "symmetry": "A′ (⊥ b)", "relative_intensity": 4, "raman_active": true, "kinetic_energy": "P 100%"}, {"frequency_cm-1": 387, "symmetry": "A″ (∥ b)", "relative_intensity": 0, "raman_active": true, "kinetic_energy": "P 100%", "motion": "stretches P–P"}, {"frequency_cm-1": 390, "symmetry": "A′ (⊥ b)", "relative_intensity": 2, "raman_active": true, "kinetic_energy": "P 100%", "motion": "stretches P–P"}, {"frequency_cm-1": 398, "symmetry": "A″ (∥ b)", "relative_intensity": 2, "raman_active": true, "kinetic_energy": "P 100%", "motion": "stretches P–P"}, {"frequency_cm-1": 401, "symmetry": "A′ (⊥ b)", "relative_intensity": 15, "raman_active": true, "kinetic_energy": "P 100%", "motion": "stretches P–P"}, {"frequency_cm-1": 415, "symmetry": "A′ (⊥ b)", "relative_intensity": 50, "raman_active": true, "kinetic_energy": "P 100%", "motion": "stretches P–P"}, {"frequency_cm-1": 427, "symmetry": "A″ (∥ b)", "relative_intensity": 16, "raman_active": true, "kinetic_energy": "P 100%", "motion": "stretches P–P"}, {"frequency_cm-1": 429, "symmetry": "A′ (⊥ b)", "relative_intensity": 26, "raman_active": true, "kinetic_energy": "P 100%", "motion": "stretches P–P"}, {"frequency_cm-1": 438, "symmetry": "A′ (⊥ b)", "relative_intensity": 100, "raman_active": true, "kinetic_energy": "P 100%", "motion": "stretches P–P"}, {"frequency_cm-1": 440, "symmetry": "A″ (∥ b)", "relative_intensity": 34, "raman_active": true, "kinetic_energy": "P 100%", "motion": "stretches P–P"}, {"frequency_cm-1": 442, "symmetry": "A″ (∥ b)", "relative_intensity": 9, "raman_active": true, "kinetic_energy": "P 100%", "motion": "stretches P–P"}, {"frequency_cm-1": 449, "symmetry": "A′ (⊥ b)", "relative_intensity": 24, "raman_active": true, "kinetic_energy": "P 100%", "motion": "stretches P–P"}, {"frequency_cm-1": 456, "symmetry": "A″ (∥ b)", "relative_intensity": 5, "raman_active": true, "kinetic_energy": "P 100%", "motion": "stretches P–P"}, {"frequency_cm-1": 465, "symmetry": "A″ (∥ b)", "relative_intensity": 0, "raman_active": true, "kinetic_energy": "P 100%", "motion": "stretches P–P"}, {"frequency_cm-1": 478, "symmetry": "A′ (⊥ b)", "relative_intensity": 9, "raman_active": true, "kinetic_energy": "P 100%", "motion": "stretches P–P"}]}, "ground_state": {"method": "r²SCAN", "program": "dft", "energy_above_hull_meV_per_atom": 20, "magnetic_order": "none"}, "notes_on_the_results": {"notes": ["The Born charges, as means over directions and each element's atoms, are 0.23 for Au and −0.06 for P. A line's dipole needn't follow from the mean Born charges, since their principal values run from −0.14 to 0.57 for Au and from −0.87 to 1.06 for P.", "The remaining notes are on the crystal's structure and ground state.", "The crystal's relaxation moved far from the starting structure.", "At its size, the gap in r²SCAN is typically 20 to 40% too narrow, by our tests, and can be under half the real one."]}, "run_times": {"this_property": ["r²SCAN DFPT Γ-point phonons, permittivity and Born charges with their ground state (14 atoms, 80 k-points, 252-point k-mesh for the density and further k-points of its own for the field's response): 9.2 min on 16 vCPUs (Intel Xeon)."]}}